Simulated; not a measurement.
{"material": "Pt(001) on Si₃N₄(10−10) (β-silicon nitride structure)", "family": "metal films on covalent crystals", "design": {"metal": "Pt(001)", "substrate": "Si3N4(10-10)"}, "interface": "Pt(001) on Si₃N₄(10−10) (β-silicon nitride structure)", "metal_structure": "fcc", "model": "A clean film on a clean face, at 0 K. It is strained to a common cell with at least six of its atoms to a layer, and never to a smaller one or a multiple of that, even where the two lattices match, so it usually meets the face at many different sites. The work of adhesion is the work to part them, or twice the metal's surface energy if that is less. The contact angle follows from it by the Young–Dupré equation.", "method": "r²SCAN+rVV10 with PAW at 450 eV, in the DFT code. The learned potential PET-MAD searched for the face's reconstruction and the film's placing, and DFT relaxed the lowest that it found, with the ceramic's lower half held and the film's outer layers rigid. There is no dipole correction. Each material's crystal and surface energy, and an insulator's band edges, were calculated once beforehand, and aren't among this design's timed runs.", "check_against_measurements": {"summary": "This method failed its check. The work of adhesion was compared with published wetting, mostly read at second hand. Nearly all is of liquid drops, whose works were divided by 0.78, the median ratio of the liquids' measured tensions to the calculated surface energies. On 27 pairs, changes were 0.65 J/m² off, where 0.45 was allowed and predicting none gives 0.61, and the values were 0.7 J/m² too high on average, perhaps because the measured faces were oxidised. Changes of metal on one crystal were 0.44 off, against 0.70, and changes of crystal 0.92, against 0.36. The angle was not scored, and the height and the barrier are unchecked. Only six of the listed crystals were compared, and no film of Sb, Bi or a compound.", "properties": {}}, "work_of_adhesion_J_per_m2": 2.78, "work_to_part_J_per_m2": 2.78, "work_to_part_before_sides_relax_J_per_m2": 4.02, "work_to_part_by_PET_MAD_J_per_m2": 2.14, "given_back_as_sides_relax_J_per_m2": {"film": 0.28, "ceramic": 0.96}, "contact_angle_degrees": 84, "metal_surface_energy_J_per_m2": 2.5, "ceramic_surface_energy_mean_of_both_faces_J_per_m2": 2.86, "first_layer_above_highest_ceramic_atom_angstrom": 1.91, "first_layer_to_nearest_ceramic_atom": {"Pt–Si": {"least_angstrom": 2.26, "mean_angstrom": 2.76, "film_atoms": 9, "film_atoms_near_the_least": 4, "near_means_within_angstrom": 0.35}, "Pt–N": {"least_angstrom": 2.03, "mean_angstrom": 2.59, "film_atoms": 9, "film_atoms_near_the_least": 4, "near_means_within_angstrom": 0.35}}, "in_the_top_angstrom_of_a_cell_of_the_bare_face": "3 N and 3 Si", "area_angstrom2": 66.2, "film_principal_strains": [0.0012, -0.047], "angle_as_laid_between_film_shortest_in_plane_bond_and_face_shortest_repeat_degrees": 18.1, "k_mesh": [4, 3, 1], "electron_barrier_with_HSE06_edges_eV": 3.92, "ceramic_HSE06_gap_on_its_mesh_eV": 5.77, "barrier_range_over_the_middle_atoms_eV": 0.97, "barrier_definition": "The bulk's HSE06 conduction edge, lined up on the electrostatic potential at the slab's middle atoms, less the slab's r²SCAN+rVV10 Fermi level. The range is the span of those atoms' line-ups. That span is between single sites of a thin, relaxed slab, and isn't the mean's error. In 173 test designs the innermost atoms alone moved the mean by at most about 0.25 eV.", "bulk_HSE06_and_r2SCAN_edges_seconds_on_16_CPUs": 40, "structure_relaxed_by_PET_MAD": {"cell_angstrom": [[-7.595, 2.904, 0.0], [0.0, -8.712, 0.0], [0.0, 0.0, 30.596]], "elements": ["Si", "Si", "Si", "N", "N", "N", "N", "N", "N", "N", "N", "N", "Si", "Si", "Si", "Si", "Si", "Si", "N", "N", "N", "N", "N", "N", "Si", "Si", "Si", "Si", "Si", "Si", "N", "N", "N", "N", "N", "N", "N", "N", "N", "Si", "Si", "Si", "Si", "Si", "Si", "N", "N", "N", "N", "N", "N", "N", "N", "N", "Si", "Si", "Si", "Si", "Si", "Si", "N", "N", "N", "N", "N", "N", "Si", "Si", "Si", "Si", "Si", "Si", "N", "N", "N", "N", "N", "N", "N", "N", "N", "Si", "Si", "Si", "Pt", "Pt", "Pt", "Pt", "Pt", "Pt", "Pt", "Pt", "Pt", "Pt", "Pt", "Pt", "Pt", "Pt", "Pt", "Pt", "Pt", "Pt", "Pt", "Pt", "Pt", "Pt", "Pt", "Pt", "Pt", "Pt", "Pt", "Pt", "Pt", "Pt", "Pt", "Pt", "Pt", "Pt", "Pt", "Pt"], "positions_angstrom": [[-6.897, -5.082, 6.013], [-6.897, -2.178, 6.013], [-6.897, 0.726, 6.013], [-3.353, -3.631, 5.623], [-3.353, -0.727, 5.623], [-3.353, -6.535, 5.623], [-6.223, -3.63, 5.5], [-6.223, -0.726, 5.5], [-6.223, 2.178, 5.5], [-0.947, -5.082, 6.26], [-0.947, -2.178, 6.26], [-0.947, -7.986, 6.26], [-1.952, -3.63, 6.452], [-1.952, -0.726, 6.452], [-1.952, -6.534, 6.452], [-4.714, -3.63, 6.474], [-4.714, -0.726, 6.474], [-4.714, -6.534, 6.474], [-5.263, -5.082, 7.446], [-5.263, -2.178, 7.446], [-5.263, 0.726, 7.446], [-2.349, -3.63, 8.165], [-2.349, -0.726, 8.165], [-2.349, -6.534, 8.165], [-2.426, -5.082, 9.063], [-2.426, -2.178, 9.063], [-2.426, 0.726, 9.063], [-5.419, -5.082, 9.233], [-5.419, -2.178, 9.233], [-5.419, 0.726, 9.233], [-6.279, -3.63, 9.655], [-6.279, -0.726, 9.655], [-6.279, 2.178, 9.655], [-1.037, -5.082, 10.09], [-1.037, -2.178, 10.09], [-1.037, -7.986, 10.09], [-3.875, -5.082, 10.01], [-3.875, -2.178, 10.01], [-3.875, 0.726, 10.01], [-0.212, -3.63, 10.495], [-0.212, -0.726, 10.495], [-0.212, -6.534, 10.495], [-3.632, -5.082, 11.74], [-3.632, -2.175, 11.737], [-3.635, 0.722, 11.736], [-7.603, -0.721, 12.206], [-7.602, 2.186, 12.202], [-7.606, -3.637, 12.209], [-2.811, -3.626, 12.219], [-2.809, -0.723, 12.23], [-2.813, -6.542, 12.228], [-5.201, -5.073, 12.452], [-5.204, -2.178, 12.439], [-5.208, 0.722, 12.436], [-6.038, -3.62, 12.912], [-6.035, -0.731, 12.903], [-6.031, 2.179, 12.889], [-1.399, -3.626, 13.246], [-1.387, -0.719, 13.259], [-1.398, -6.552, 13.26], [-1.426, -5.089, 14.179], [-1.414, -2.166, 14.206], [-1.406, -8.0, 14.251], [-6.263, -3.606, 14.621], [-6.24, -0.738, 14.608], [-6.241, 2.178, 14.587], [-6.215, -5.08, 15.534], [-6.275, -2.166, 15.602], [-6.218, 0.727, 15.532], [-1.568, -5.072, 15.914], [-1.52, -2.19, 15.953], [-1.468, -7.984, 16.027], [-2.413, -3.615, 16.272], [-2.346, -0.738, 16.523], [-2.348, -6.543, 16.397], [-4.698, -5.07, 16.324], [-4.785, -2.172, 16.497], [-4.695, 0.729, 16.329], [-0.038, -5.031, 16.639], [0.054, -2.178, 16.61], [0.115, -8.007, 16.67], [-3.985, -3.641, 16.97], [-4.04, -0.708, 17.04], [-3.986, -6.521, 16.905], [-9.868, -6.931, 18.858], [-9.263, -4.207, 19.148], [-7.952, -10.576, 18.65], [-7.398, -8.017, 18.631], [-6.957, -5.402, 18.658], [-5.638, -11.651, 19.073], [-4.889, -8.903, 19.149], [-11.811, -3.343, 19.143], [-10.714, -9.579, 19.1], [-11.64, -7.688, 21.096], [-10.905, -5.048, 21.158], [-9.948, -2.447, 21.126], [-9.082, -8.576, 20.986], [-8.382, -6.011, 21.052], [-7.462, -3.478, 21.053], [-6.672, -9.64, 21.042], [-5.965, -7.044, 21.0], [-4.972, -4.499, 21.12], [-10.039, -6.803, 23.133], [-9.195, -4.222, 23.133], [-8.351, -10.353, 23.133], [-7.507, -7.771, 23.133], [-6.663, -5.19, 23.133], [-5.819, -11.321, 23.133], [-4.975, -8.739, 23.133], [-11.726, -3.254, 23.133], [-10.883, -9.385, 23.133], [-11.726, -7.61, 25.096], [-10.883, -5.029, 25.096], [-10.039, -2.447, 25.096], [-9.195, -8.578, 25.096], [-8.351, -5.997, 25.096], [-7.507, -3.415, 25.096], [-6.663, -9.546, 25.096], [-5.819, -6.965, 25.096], [-4.975, -4.383, 25.096]]}, "structure_relaxed_by_DFT": {"cell_angstrom": [[-7.595, 2.904, 0.0], [0.0, -8.712, 0.0], [0.0, 0.0, 30.596]], "elements": ["Si", "Si", "Si", "N", "N", "N", "N", "N", "N", "N", "N", "N", "Si", "Si", "Si", "Si", "Si", "Si", "N", "N", "N", "N", "N", "N", "Si", "Si", "Si", "Si", "Si", "Si", "N", "N", "N", "N", "N", "N", "N", "N", "N", "Si", "Si", "Si", "Si", "Si", "Si", "N", "N", "N", "N", "N", "N", "N", "N", "N", "Si", "Si", "Si", "Si", "Si", "Si", "N", "N", "N", "N", "N", "N", "Si", "Si", "Si", "Si", "Si", "Si", "N", "N", "N", "N", "N", "N", "N", "N", "N", "Si", "Si", "Si", "Pt", "Pt", "Pt", "Pt", "Pt", "Pt", "Pt", "Pt", "Pt", "Pt", "Pt", "Pt", "Pt", "Pt", "Pt", "Pt", "Pt", "Pt", "Pt", "Pt", "Pt", "Pt", "Pt", "Pt", "Pt", "Pt", "Pt", "Pt", "Pt", "Pt", "Pt", "Pt", "Pt", "Pt", "Pt", "Pt"], "positions_angstrom": [[-6.897, -5.082, 6.013], [-6.897, -2.178, 6.013], [-6.897, 0.726, 6.013], [-3.353, -3.631, 5.623], [-3.353, -0.727, 5.623], [-3.353, -6.535, 5.623], [-6.223, -3.63, 5.5], [-6.223, -0.726, 5.5], [-6.223, 2.178, 5.5], [-0.947, -5.082, 6.26], [-0.947, -2.178, 6.26], [-0.947, -7.986, 6.26], [-1.952, -3.63, 6.452], [-1.952, -0.726, 6.452], [-1.952, -6.534, 6.452], [-4.714, -3.63, 6.474], [-4.714, -0.726, 6.474], [-4.714, -6.534, 6.474], [-5.263, -5.082, 7.446], [-5.263, -2.178, 7.446], [-5.263, 0.726, 7.446], [-2.349, -3.63, 8.165], [-2.349, -0.726, 8.165], [-2.349, -6.534, 8.165], [-2.426, -5.082, 9.063], [-2.426, -2.178, 9.063], [-2.426, 0.726, 9.063], [-5.419, -5.082, 9.233], [-5.419, -2.178, 9.233], [-5.419, 0.726, 9.233], [-6.279, -3.63, 9.655], [-6.279, -0.726, 9.655], [-6.279, 2.178, 9.655], [-1.037, -5.082, 10.09], [-1.037, -2.178, 10.09], [-1.037, -7.986, 10.09], [-3.875, -5.082, 10.01], [-3.875, -2.178, 10.01], [-3.875, 0.726, 10.01], [-0.212, -3.63, 10.495], [-0.212, -0.726, 10.495], [-0.212, -6.534, 10.495], [-3.629, -5.076, 11.738], [-3.631, -2.168, 11.735], [-3.633, 0.729, 11.735], [-7.604, -0.718, 12.204], [-7.603, 2.188, 12.199], [-7.606, -3.636, 12.207], [-2.809, -3.62, 12.216], [-2.805, -0.717, 12.225], [-2.81, -6.536, 12.225], [-5.203, -5.064, 12.436], [-5.207, -2.167, 12.425], [-5.209, 0.731, 12.424], [-6.037, -3.611, 12.901], [-6.035, -0.72, 12.896], [-6.031, 2.189, 12.88], [-1.399, -3.619, 13.243], [-1.386, -0.712, 13.254], [-1.396, -6.544, 13.256], [-1.429, -5.083, 14.174], [-1.418, -2.157, 14.201], [-1.411, -7.994, 14.247], [-6.276, -3.59, 14.603], [-6.26, -0.724, 14.594], [-6.257, 2.194, 14.571], [-6.217, -5.063, 15.514], [-6.29, -2.152, 15.588], [-6.228, 0.744, 15.517], [-1.554, -5.064, 15.907], [-1.506, -2.181, 15.946], [-1.453, -7.976, 16.019], [-2.4, -3.606, 16.258], [-2.34, -0.729, 16.517], [-2.337, -6.536, 16.383], [-4.681, -5.056, 16.268], [-4.773, -2.158, 16.434], [-4.679, 0.747, 16.264], [-0.032, -5.018, 16.647], [0.06, -2.162, 16.616], [0.129, -7.994, 16.671], [-3.982, -3.624, 16.93], [-4.048, -0.692, 17.006], [-3.984, -6.51, 16.876], [-9.908, -6.946, 18.818], [-9.211, -4.254, 19.103], [-8.049, -10.548, 18.66], [-7.378, -7.971, 18.64], [-6.836, -5.346, 18.637], [-5.683, -11.559, 19.046], [-4.887, -8.885, 19.11], [-11.749, -3.365, 19.121], [-10.779, -9.563, 19.075], [-11.636, -7.7, 21.045], [-10.874, -5.08, 21.095], [-9.946, -2.465, 21.043], [-9.08, -8.614, 20.902], [-8.362, -6.058, 20.99], [-7.466, -3.488, 21.003], [-6.666, -9.635, 20.989], [-5.942, -7.039, 20.935], [-4.988, -4.511, 21.046], [-10.031, -6.834, 23.037], [-9.187, -4.253, 23.037], [-8.343, -10.384, 23.037], [-7.499, -7.802, 23.037], [-6.655, -5.221, 23.037], [-5.811, -11.352, 23.037], [-4.967, -8.77, 23.037], [-11.719, -3.285, 23.037], [-10.875, -9.416, 23.037], [-11.719, -7.641, 25.0], [-10.875, -5.06, 25.0], [-10.031, -2.478, 25.0], [-9.187, -8.609, 25.0], [-8.343, -6.028, 25.0], [-7.499, -3.446, 25.0], [-6.655, -9.577, 25.0], [-5.811, -6.996, 25.0], [-4.968, -4.414, 25.0]]}, "notes_on_the_results": {"warnings": ["The ceramic's top, from which the height is taken, is at its highest Si, and 0.29 Å above the bare face's. Of the atoms in its outer 1 Å, 6 of 9 Si have risen by 0.14 to 0.79 Å, 3 of 9 N have risen by 0.29 to 0.55 Å, 3 of 9 Si have sunk by 0.16 to 0.24 Å and 3 of 9 N have sunk by 0.29 to 0.46 Å. The rest have kept their heights within 0.1 Å."]}, "run_times": ["search of a film's placings with PET-MAD (120 atoms): 85 s on 16 vCPUs (AMD EPYC).", "r²SCAN+rVV10 relaxation of a slab, 5 runs (36 to 120 atoms): 43 to 1,247 s each on 16 vCPUs (AMD EPYC, Intel Xeon).", "r²SCAN+rVV10 levels of a slab (120 atoms): 122 s on 16 vCPUs (AMD EPYC)."]}